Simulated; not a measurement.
{"formula": "BaNiF6", "space_group": "R-3m", "property": "Raman spectrum", "method": {"name": "harmonic modes at Γ, from force constants and Born charges by perturbation theory in r²SCAN+U, and Raman tensors by perturbation theory in r²SCAN, with Placzek's formula for a powder's areas at 532 nm and 300 K, off resonance", "program": "The DFT code, with our own scripts for the modes, their symmetries and their areas", "known_error": "In our tests on 40 insulators, half of 110 measured Raman lines were met within 1.4%, and nine in ten within 7%; none of those crystals had an imaginary mode at Γ."}, "notes": ["Strongest means of largest area. Widths aren't calculated, and a narrow line may stand taller.", "Only a few kinds of bond are examined in naming a mode's motion, so it may also stretch others.", "The remaining notes are on the crystal's structure and ground state.", "In a compound of low-spin Fe, Co or Ni without moments, the gap in r²SCAN+U can be too wide as well as too narrow."], "caution": "Some of these results are doubtful; see the notes after them.", "structure": {"cell": {"a": 7.32, "c": 6.966}, "sites": [["Ba", "3a", 0, 0, 0], ["Ni", "3b", 0, 0, 0.5], ["F", "18h", 0.1126, 0.8874, 0.6518]], "relaxed_in": "r²SCAN+U (U = 2.4 eV on Ni)", "starting_structure": "a calculated one from the Materials Project"}, "values": {"lines_allowed_by_symmetry": 5, "strongest_line_cm-1": null, "strongest_line_percent_of_area": null, "strongest_line_efficiency_1e-9_per_cm_per_sr": null, "total_efficiency_1e-9_per_cm_per_sr": null, "lines": [{"frequency_cm-1": 139, "symmetry": "Eg", "area_percent_of_strongest": null, "kinetic_energy_and_motion": "F 100%; turns NiF₆ groups"}, {"frequency_cm-1": 307, "symmetry": "Eg", "area_percent_of_strongest": null, "kinetic_energy_and_motion": "F 100%; bends NiF₆ groups"}, {"frequency_cm-1": 315, "symmetry": "A1g", "area_percent_of_strongest": null, "kinetic_energy_and_motion": "F 100%; bends NiF₆ groups"}, {"frequency_cm-1": 534, "symmetry": "Eg", "area_percent_of_strongest": null, "kinetic_energy_and_motion": "F 100%; stretches Ni–F antisymmetrically"}, {"frequency_cm-1": 591, "symmetry": "A1g", "area_percent_of_strongest": null, "kinetic_energy_and_motion": "F 100%; stretches Ni–F symmetrically"}], "optical_modes_by_where_symmetry_allows_them": {"Raman": "2A1g + 3Eg", "infrared": "3A2u + 4Eu", "neither Raman nor infrared": "A1u + A2g"}, "mean_electronic_permittivity": 2.87}, "ground_state": {"method": "r²SCAN+U", "program": "dft", "energy_above_hull_meV_per_atom": 0, "magnetic_order": "none"}, "notes_on_the_results": {"notes": ["By the unsettled areas, the line of largest area, at 591 cm⁻¹ and of symmetry A1g, has an efficiency of 427 × 10⁻⁹ per cm and steradian, and 44% of the area of all the lines. Together, they have 971 × 10⁻⁹ per cm and steradian.", "The line at 534 cm⁻¹ is 73% as strong as the strongest, so the calculation's error could make them change places.", "No strongest line or area counts as a value, since the structure is unstable as calculated.", "In the vibration at 591 cm⁻¹, with the largest move of an atom taken as 0.1 Å, the first-order changes of length include +0.10 Å for Ni–F (1.78 Å long) and −0.09 to 0.00 Å for Ba–F (2.80 to 2.81 Å long).", "With a least direct gap of only 2.22 eV in r²SCAN, the Raman strengths are rough, and in our test a gap of 1.2 eV gave ZnO the wrong strongest line. They grow fast as a gap narrows, so any error in the gap shows in them, and a laser of 2.33 eV that is near the real gap, or above it, gives other strengths, by resonance.", "An imaginary frequency means that in r²SCAN+U the crystal would distort along that vibration. Moving the atoms along the vibration at 44i cm⁻¹ would lower the space group to R-3.", "An imaginary mode, A2g at 44i cm⁻¹, isn't Raman-active, and so isn't among the lines.", "Its harmonic spectrum, by frozen waves, has a mode of 44i cm⁻¹ at Γ, so the crystal may distort at 0 K, and all of this is for the undistorted structure.", "The remaining notes are on the crystal's structure and ground state.", "Learned potentials relaxed some other structures of this formula and put them higher, and DFT didn't calculate them, so one may still be lower."]}, "run_times": {"this_property": ["r²SCAN+U DFPT Γ-point phonons, permittivity and Born charges with their ground state (8 atoms, 175 k-points, further k-points of its own for the field's response): 23 s on 16 vCPUs (AMD EPYC).", "r²SCAN DFPT Raman tensors and χ⁽²⁾ with their ground state (8 atoms, 5×5×5 k-mesh, further k-points of its own for the field's response): 18 s on 16 vCPUs (AMD EPYC).", "r²SCAN single point, 2 runs (8 atoms): 10 s (100 k-points) and 16 s (325 k-points) on 4 vCPUs (AMD EPYC).", "r²SCAN single point with band energies, 2 runs (8 atoms, 325 k-points): 9 s (bands at 8 k-points) and 13 s (bands at 83 k-points) on 4 vCPUs (AMD EPYC).", "Together these used 14 vCPU-minutes."]}}